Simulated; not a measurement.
{"formula": "YFe3Ge2", "space_group": "C2/m", "property": "Bader charges", "method": {"name": "r²SCAN, with Bader's analysis of the density", "program": "our DFT code", "known_error": "In our tests on over 100 crystals, our DFT code's and VASP's mean charges of an element differed by 0.01 e in the median, and by about 0.3 e at most, in perchlorates, where our DFT code's match a calculation with all the electrons."}, "notes": ["Sites are numbered by element in the order of the structure's list, and are given only where an element's atoms differ by 0.05 e or more.", "A Bader charge is not an oxidation state: in a salt it's usually smaller, and in an alloy it also counts how the atoms share the space.", "Our own script averages the atoms' charges, and gives any maximum of the density on a bond between two like atoms of a non-metal or metalloid to those atoms.", "Electrons between the atoms, as in an electride, count as an atom's unless the density has a maximum there.", "The remaining notes are on the crystal's structure and ground state.", "r²SCAN puts the magnetic metals Cr, Fe and Co too low in energy beside many of their compounds, so one that has been made can seem unstable, most of all where that element is among its competing phases.", "r²SCAN can give a metal moments that are too large, or that the real one lacks, and can choose the wrong order."], "structure": {"cell": {"a": 13.495, "b": 4.022, "c": 7.773, "beta": 115.02}, "sites": [["Y", "4i", 0.1542, 0, 0.0669], ["Fe", "4i", 0.0386, 0, 0.3728], ["Fe", "4i", 0.3137, 0, 0.5309], ["Fe", "4i", 0.4227, 0, 0.3471], ["Ge", "4i", 0.1871, 0, 0.6978], ["Ge", "4i", 0.4759, 0, 0.832]], "relaxed_in": "r²SCAN", "starting_structure": "a calculated one from the Alexandria database"}, "values": {"mean_charges_e": {"Y": 1.64, "Fe": 0.09, "Ge": -0.96}, "charges_of_unlike_sites_e": {"Fe1": 0.18, "Fe2": 0.12, "Fe3": -0.02}, "mean_basin_volumes_Å3": {"Y": 15.8, "Fe": 12.9, "Ge": 20.5}}, "ground_state": {"method": "r²SCAN", "program": "our DFT code", "energy_above_hull_meV_per_atom": 22, "magnetic_order": "ferromagnetic"}, "run_times": {"this_property": ["Our DFT code, r²SCAN single point with Bader charges (12 atoms, 576 k-points, spin-polarised): 2.2 min on 16 vCPUs (Intel Xeon)."]}}